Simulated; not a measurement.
{"material": "amorphous SiO₂/largely crystalline HfO₂ with an oxide layer of 50% Ca and 50% V", "family": "dipole layers between amorphous silica and largely crystalline hafnia", "design": {"dopant": "V", "codopant": "Ca", "share": 50}, "added_cations_1e14_per_cm2": {"Ca": 3.63, "V": 3.63}, "method": "Learned potentials made this structure. NEP89 quenched the two films, and PET-MAD relaxed them, and then, with every mass set to 25 u, melted the middle of the stack at 5000 K, held it at 3200 K for 4.5 ps, cooled it to 1400 K in 9 ps and then to 100 K, and relaxed it. r²SCAN at 500 eV (PAW, Γ point, dipole correction) then relaxed it for up to 12 steps, towards 0.12 eV/Å. Atoms tagged 0 stayed where the potentials put them, and those tagged 2 moved as one body. The undoped stacks' and crystalline oxides' values were calculated beforehand in the DFT code, with the same PAW files. A threshold shift is the vacuum step of a blank, which is the same stack with a layer of HfO₂, less this stack's.", "check_against_measurements": "This method missed its check: for six elements, differences between mean shifts were 0.32 V off, where 0.25 was allowed and predicting no change gives 0.44. That supports a large change's direction, and not its size. The other quantities are unchecked. No measured shift was compared for Ca. No measured shift was compared for V.", "limits": "There is no silicon channel, gate metal or fixed charge, and the layer was put at the interface by hand. The potentials have no explicit long-range electrostatics. PET-MAD's energies favour large dipoles more than r²SCAN's do, so it probably exaggerates differences between layers. The slab's free faces can set its gap. The melt's height is fixed by an assumed volume for each oxide, which the added thickness mostly repeats.", "note": "This is one small glass. Its step scatters from glass to glass by 0.6 to 1.2 V, depending on the layer, so only the mean of many is a prediction. A state's shares are as the DFT code divides it among the atoms, and another division would give other shares.", "zero_of_the_shifts": "The blank only adds HfO₂ to HfO₂, which should shift nothing, yet its vacuum step lies 0.26 ± 0.05 V from that of the stack with no layer, for an unknown cause. So the zero of these shifts is unsure by about that much, and those from the blank were mostly more negative than the measured ones.", "threshold_shift_of_all_cells_V": {"mean": -0.454, "standard_error": 0.074, "cells": 126, "mean_from_the_stack_with_no_layer": -0.197}, "r2SCAN": {"vacuum_step_hafnia_less_silica_eV": -2.601, "slab_gap_eV": 1.253, "highest_filled_state_shares": {"O": 0.94, "Si": 0.04, "Hf": 0.0, "V": 0.0, "Ca": 0.02}, "lowest_empty_state_shares": {"O": 0.25, "Si": 0.02, "Hf": 0.0, "V": 0.72, "Ca": 0.01}, "threshold_shift_V": 0.771, "largest_force_left_eV_per_angstrom": 1.349, "dopants": {"Ca": {"effective_coordination_number": 4.59, "oxygen_bond_angstrom": 2.317, "share_of_its_oxygens_on_Si": 0.5, "share_of_its_oxygens_on_Hf": 0.28}, "V": {"effective_coordination_number": 3.73, "oxygen_bond_angstrom": 1.715, "share_of_its_oxygens_on_Si": 0.38, "share_of_its_oxygens_on_Hf": 0.31}}, "Si_O_Si_bridges": 42, "oxygens_on_one_Si": 13, "O_O_bonds": 0}, "structure_from_the_learned_potentials": {"cell_angstrom": [10.5, 10.5, 29.0], "elements": "O O Si O O Si O O O O Si Si O Si O O Si Si Si O Si O O O Si Si O O O O Si Si O O O O Si O O O O O Si O Si Si O Si O O O O Si O O O O O O O O Si O Si Si Si O O Si O O O O O Hf O O O O O O Hf Hf Hf Hf O Hf Hf O O O O O O O Hf O Hf O O O O O O Hf O Hf Hf O O Hf O Hf O O O O O Hf Hf Hf O O Hf O O O Hf O O O Hf Hf O O Hf O O O O Hf Hf O O O O V V O O Ca O Ca O Ca O V O O O Ca O V O O O", "tags": "1001110011011110011100101001010001101000000101000011000101100111111101012112212121111221111122222121122112221122212211111111222211122122121122221111111111111111111111", "positions_angstrom": [[8.744, 3.747, 12.25], [4.109, 6.675, 7.237], [1.584, 4.051, 7.76], [8.118, 6.207, 13.133], [7.335, 5.334, 10.776], [1.972, 3.594, 10.536], [2.352, 7.379, 5.484], [8.678, 5.124, 7.377], [2.865, 2.438, 9.839], [8.875, 3.438, 9.493], [1.629, 8.667, 6.204], [7.567, 4.903, 12.322], [0.728, 8.553, 13.47], [1.691, 9.108, 9.331], [5.349, 8.802, 11.322], [1.655, 8.47, 7.83], [7.398, 9.168, 8.293], [1.96, 7.481, 13.457], [6.686, 9.683, 11.237], [3.845, 4.682, 13.829], [3.836, 0.393, 6.062], [2.869, 3.189, 7.292], [1.24, 5.997, 13.239], [0.127, 3.354, 7.596], [4.518, 4.233, 12.348], [7.943, 5.652, 6.013], [7.91, 9.407, 5.193], [1.907, 0.24, 9.144], [6.96, 10.434, 7.373], [0.421, 8.804, 10.198], [5.672, 6.67, 7.657], [6.789, 10.482, 5.752], [5.194, 10.15, 5.512], [3.124, 8.709, 10.024], [3.114, 7.668, 12.368], [5.534, 3.272, 6.418], [1.913, 3.252, 16.329], [0.074, 8.82, 5.716], [6.182, 8.06, 8.352], [6.534, 6.389, 6.325], [7.602, 4.289, 5.141], [2.514, 9.981, 5.81], [3.943, 3.288, 6.063], [4.635, 0.785, 10.016], [9.007, 8.393, 5.919], [3.71, 8.966, 11.52], [3.984, 0.674, 7.667], [2.973, 6.073, 6.231], [8.116, 2.613, 7.044], [3.692, 1.853, 5.308], [0.511, 3.184, 11.054], [1.757, 4.588, 9.289], [9.042, 3.619, 7.892], [3.614, 4.779, 5.408], [7.008, 1.477, 5.108], [4.758, 5.08, 10.961], [8.846, 6.849, 5.366], [2.74, 4.172, 11.852], [9.184, 1.356, 11.241], [8.65, 8.45, 7.517], [5.913, 5.393, 8.625], [3.299, 1.041, 9.113], [6.487, 0.75, 11.638], [9.422, 2.863, 10.936], [5.458, 1.806, 10.959], [6.032, 4.696, 10.05], [6.155, 4.415, 12.957], [10.079, 0.476, 13.975], [7.038, 2.917, 5.878], [7.566, 9.587, 9.851], [1.665, 5.462, 6.982], [6.092, 3.042, 10.075], [0.507, 5.946, 23.886], [4.972, 9.185, 16.288], [2.823, 4.148, 19.717], [8.147, 7.687, 21.877], [5.427, 0.691, 22.072], [9.607, 4.075, 18.309], [8.192, 2.435, 23.832], [1.095, 0.42, 18.713], [0.502, 2.446, 23.891], [4.957, 9.413, 18.225], [2.693, 7.491, 19.748], [4.531, 7.462, 15.532], [5.434, 6.008, 18.585], [0.5, 9.448, 23.892], [6.9, 4.186, 23.459], [8.057, 7.537, 19.775], [8.973, 9.487, 20.111], [6.332, 0.327, 18.707], [6.315, 7.997, 18.81], [1.155, 8.248, 18.833], [8.147, 4.184, 21.874], [8.192, 9.432, 23.837], [5.426, 4.191, 22.069], [1.649, 7.697, 23.463], [0.177, 0.694, 22.075], [2.694, 0.817, 19.798], [2.897, 7.702, 21.876], [3.88, 0.75, 18.154], [2.028, 10.45, 15.056], [8.147, 0.683, 21.879], [5.426, 7.694, 22.071], [9.309, 2.423, 20.248], [5.246, 2.264, 18.332], [0.175, 7.696, 22.076], [4.311, 2.442, 22.358], [6.898, 7.687, 23.462], [9.155, 0.859, 18.148], [4.471, 4.176, 18.427], [1.647, 0.696, 23.466], [8.196, 5.931, 23.832], [9.563, 2.441, 22.36], [4.113, 2.354, 20.192], [5.75, 2.44, 23.886], [2.943, 9.448, 23.836], [4.143, 5.959, 20.236], [1.546, 2.534, 20.045], [8.192, 4.263, 19.706], [10.196, 9.461, 18.188], [0.154, 2.372, 18.458], [6.854, 2.664, 19.514], [10.393, 9.336, 16.254], [7.976, 0.882, 19.741], [2.898, 4.194, 21.873], [2.948, 5.946, 23.827], [2.945, 2.449, 23.835], [9.565, 5.94, 22.36], [5.476, 5.84, 16.337], [1.703, 4.739, 15.567], [6.835, 5.835, 20.03], [9.561, 9.443, 22.363], [6.896, 0.686, 23.463], [3.76, 9.411, 20.074], [5.754, 5.94, 23.883], [4.315, 5.943, 22.354], [3.904, 7.44, 18.048], [0.177, 4.191, 22.075], [1.668, 5.769, 19.675], [9.101, 7.719, 18.123], [1.652, 4.194, 23.461], [4.31, 9.444, 22.362], [5.75, 9.439, 23.89], [2.898, 0.7, 21.88], [0.461, 2.448, 16.357], [7.99, 4.246, 15.31], [0.558, 9.849, 14.745], [7.404, 7.754, 13.617], [5.718, 7.55, 13.962], [3.216, 2.519, 15.857], [0.15, 6.046, 18.065], [6.054, 2.816, 16.516], [9.886, 9.879, 11.711], [1.857, 3.701, 17.921], [9.66, 2.655, 14.337], [8.127, 8.18, 14.953], [6.671, 4.386, 16.255], [7.169, 4.835, 17.852], [3.33, 10.274, 12.336], [4.64, 2.549, 12.187], [3.291, 1.366, 13.843], [7.718, 9.037, 12.365], [2.061, 4.57, 13.812], [2.678, 7.444, 14.923], [9.352, 5.973, 20.231], [1.334, 3.077, 13.671]]}, "structure_after_r2SCAN": {"cell_angstrom": [10.5, 10.5, 29.0], "elements": "O O Si O O Si O O O O Si Si O Si O O Si Si Si O Si O O O Si Si O O O O Si Si O O O O Si O O O O O Si O Si Si O Si O O O O Si O O O O O O O O Si O Si Si Si O O Si O O O O O Hf O O O O O O Hf Hf Hf Hf O Hf Hf O O O O O O O Hf O Hf O O O O O O Hf O Hf Hf O O Hf O Hf O O O O O Hf Hf Hf O O Hf O O O Hf O O O Hf Hf O O Hf O O O O Hf Hf O O O O V V O O Ca O Ca O Ca O V O O O Ca O V O O O", "tags": "1001110011011110011100101001010001101000000101000011000101100111111101012112212121111221111122222121122112221122212211111111222211122122121122221111111111111111111111", "positions_angstrom": [[8.786, 3.711, 12.142], [4.109, 6.675, 7.237], [1.584, 4.051, 7.76], [8.281, 6.09, 13.139], [7.328, 5.35, 10.77], [2.063, 3.505, 10.524], [2.352, 7.379, 5.484], [8.678, 5.124, 7.377], [2.948, 2.348, 9.83], [8.879, 3.291, 9.479], [1.629, 8.667, 6.204], [7.627, 4.862, 12.287], [0.923, 8.268, 13.374], [1.821, 8.913, 9.373], [5.443, 8.704, 11.313], [1.655, 8.47, 7.83], [7.398, 9.168, 8.293], [2.133, 7.18, 13.428], [6.757, 9.616, 11.243], [3.898, 4.801, 13.813], [3.836, 0.393, 6.062], [2.869, 3.189, 7.292], [1.343, 5.716, 13.283], [0.127, 3.354, 7.596], [4.572, 4.166, 12.395], [7.943, 5.652, 6.013], [7.91, 9.407, 5.193], [2.078, 0.047, 9.344], [6.96, 10.434, 7.373], [0.574, 8.57, 10.264], [5.672, 6.67, 7.657], [6.789, 10.482, 5.752], [5.194, 10.15, 5.512], [3.258, 8.343, 9.921], [3.288, 7.369, 12.333], [5.534, 3.272, 6.418], [1.91, 2.828, 16.159], [0.074, 8.82, 5.716], [6.182, 8.06, 8.352], [6.534, 6.389, 6.325], [7.602, 4.289, 5.141], [2.514, 9.981, 5.81], [3.943, 3.288, 6.063], [4.776, 0.734, 10.012], [9.007, 8.393, 5.919], [3.791, 8.665, 11.419], [3.984, 0.674, 7.667], [2.973, 6.073, 6.231], [8.116, 2.613, 7.044], [3.692, 1.853, 5.308], [0.577, 3.08, 10.932], [1.852, 4.54, 9.305], [9.042, 3.619, 7.892], [3.614, 4.779, 5.408], [7.008, 1.477, 5.108], [4.741, 4.991, 10.978], [8.846, 6.849, 5.366], [2.802, 3.885, 11.946], [9.328, 1.352, 11.507], [8.65, 8.45, 7.517], [5.913, 5.393, 8.625], [3.397, 0.936, 9.16], [6.597, 0.695, 11.649], [9.496, 2.802, 10.908], [5.578, 1.772, 10.957], [6.028, 4.687, 10.049], [6.232, 4.353, 12.938], [10.168, 0.042, 13.946], [7.038, 2.917, 5.878], [7.627, 9.578, 9.846], [1.665, 5.462, 6.982], [6.164, 3.029, 10.077], [0.749, 5.189, 23.794], [5.262, 8.27, 16.211], [3.082, 3.403, 19.604], [8.389, 6.93, 21.786], [5.669, -0.065, 21.981], [9.909, 3.361, 18.248], [8.433, 1.678, 23.74], [1.348, -0.328, 18.633], [0.744, 1.689, 23.8], [5.204, 8.627, 18.104], [2.913, 6.737, 19.658], [4.699, 6.673, 15.243], [5.664, 5.283, 18.506], [0.742, 8.692, 23.801], [7.141, 3.429, 23.367], [8.324, 6.788, 19.669], [9.239, 8.73, 20.024], [6.584, -0.436, 18.661], [6.567, 7.255, 18.739], [1.396, 7.511, 18.73], [8.389, 3.427, 21.782], [8.433, 8.675, 23.746], [5.668, 3.434, 21.977], [1.891, 6.94, 23.372], [0.418, -0.063, 21.984], [2.962, 0.059, 19.687], [3.139, 6.946, 21.785], [4.146, 0.022, 18.022], [2.205, 10.19, 14.918], [8.389, -0.074, 21.788], [5.668, 6.938, 21.979], [9.587, 1.669, 20.157], [5.552, 1.493, 18.325], [0.416, 6.939, 21.985], [4.553, 1.685, 22.267], [7.14, 6.93, 23.37], [9.407, 0.115, 18.059], [4.758, 3.419, 18.371], [1.889, -0.061, 23.375], [8.438, 5.174, 23.741], [9.804, 1.684, 22.269], [4.384, 1.587, 20.116], [5.992, 1.683, 23.794], [3.184, 8.691, 23.745], [4.386, 5.203, 20.166], [1.826, 1.792, 19.921], [8.477, 3.528, 19.607], [10.445, 8.723, 18.081], [0.425, 1.622, 18.343], [7.152, 1.905, 19.468], [10.72, 8.745, 16.147], [8.25, 0.125, 19.654], [3.14, 3.438, 21.781], [3.19, 5.19, 23.736], [3.187, 1.693, 23.743], [9.806, 5.184, 22.268], [5.655, 5.119, 16.248], [1.503, 4.418, 15.706], [7.099, 5.084, 19.908], [9.802, 8.686, 22.272], [7.138, -0.07, 23.372], [4.003, 8.672, 19.986], [5.996, 5.183, 23.791], [4.556, 5.186, 22.263], [4.129, 6.69, 18.032], [0.418, 3.434, 21.983], [1.922, 5.005, 19.502], [9.348, 6.982, 18.002], [1.894, 3.437, 23.37], [4.552, 8.687, 22.27], [5.991, 8.683, 23.798], [3.139, -0.056, 21.788], [0.632, 1.81, 16.283], [8.002, 3.552, 15.115], [0.756, 9.496, 14.695], [7.515, 7.628, 13.558], [5.863, 7.219, 13.75], [3.13, 2.574, 15.12], [0.441, 5.334, 17.816], [6.161, 2.061, 16.438], [10.018, 9.706, 11.679], [2.202, 2.909, 17.771], [9.41, 2.131, 13.833], [8.115, 8.084, 14.945], [6.779, 3.646, 16.183], [7.407, 4.055, 17.734], [3.237, 9.984, 12.09], [4.771, 2.467, 12.213], [3.048, 1.186, 13.366], [7.816, 8.958, 12.337], [2.04, 4.27, 13.929], [2.812, 7.132, 14.902], [9.604, 5.235, 20.153], [1.081, 2.961, 13.559]]}, "run_times": ["melt and quench of 2 cells with the learned potential PET-MAD, 64 runs (166 atoms): 2,355 to 5,177 s each on 4 vCPUs (AMD EPYC, Intel Xeon).", "r²SCAN relaxation, 128 runs (166 atoms): 123 to 894 s each on 16 vCPUs (AMD EPYC, Intel Xeon).", "HSE06 single point, 4 runs (166 atoms): 862 to 1,132 s each on 16 vCPUs (Intel Xeon)."]}